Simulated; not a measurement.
{"formula": "ScOs2", "space_group": "P6_3/mmc", "property": "relaxed structure and ground state", "method": {"name": "RPBE", "program": "dft", "in_general": "The crystal is relaxed with density functional theory in a plane-wave PAW code, using RPBE, a GGA functional, with spin. DFT starts from a learned potential's guess (PET-MAD or PET-OMat) where that lies near the starting structure, and from the starting structure too where the guess goes far. A few collinear magnetic orders are tried wherever a moment survives, and the relaxation keeps the starting symmetry unless such an order lowers it. All this is at 0 K, for perfectly ordered crystals, without zero-point energy, spin–orbit coupling, a Hubbard U or long-range dispersion forces."}, "structure": {"cell": {"a": 5.24, "c": 8.584}, "sites": [["Sc", "4f", "1/3", "2/3", 0.067], ["Os", "2a", 0, 0, 0], ["Os", "6h", 0.8265, 0.653, 0.25]], "relaxed_in": "RPBE", "starting_structure": "a calculated one from the Materials Project", "before_relaxation": {"space_group": "P6_3/mmc", "cell": {"a": 5.177, "c": 8.597}, "sites": [["Sc", "4f", "1/3", "2/3", 0.067], ["Os", "2a", 0, 0, 0], ["Os", "6h", 0.8272, 0.6544, 0.25]]}}, "values": {"volume_Å3_per_atom": 17.01, "density_g_per_cm3": 13.84, "formation_energy_eV_per_atom": -0.375, "band_gap_eV": 0.0, "magnetic_order": "none"}, "notes_on_the_results": {"notes": ["Relaxed ScOs₂: space group P6_3/mmc, 12 atoms in the primitive cell, 17.01 Å³ per atom, 13.84 g/cm³", "Neighbours: Sc has 12 Os (6 at 3.06 and 6 at 3.08 Å) and 4 Sc (1 at 3.14 and 3 at 3.24 Å). Os1 has 6 Os at 2.66 Å and 6 Sc at 3.08 Å [icosahedron]. Os2 has 6 Os (2 at 2.51, 2 at 2.66 and 2 at 2.73 Å) and 6 Sc (4 at 3.06 and 2 at 3.08 Å) [icosahedron].", "Formation energy: −0.375 eV per atom, from hcp Sc (space group P6_3/mmc, ferromagnetic in RPBE, unlike the real metal) and hcp Os (space group P6_3/mmc).", "Magnetism: no moments. No lower state came from starting with parallel or opposed spins.", "Band gap (RPBE): none, so it is a metal. The density of states at the Fermi level, averaged over about 0.1 eV, is 0.98 per eV per atom."]}, "run_times": {"this_calculation": ["RPBE single point, 16 runs (12 atoms): from 5 s (196 k-points, light settings) to 31 s (196 k-points, spin-polarised, light settings) on 4 vCPUs (AMD EPYC), summing to 3.5 min.", "RPBE single point, 2 runs (24 atoms, 96 k-points, spin-polarised, light settings): 20 to 73 s each on 16 vCPUs.", "RPBE relaxation (12 atoms, 245 k-points, 7 steps): 17 s on 4 vCPUs (AMD EPYC).", "RPBE relaxation (12 atoms, 600 k-points, 5 steps): 37 s on 16 vCPUs (Intel Xeon).", "RPBE single point with band energies (12 atoms, 320 k-points, bands at 125 k-points): 21 s on 4 vCPUs (AMD EPYC).", "Together these used 51 vCPU-minutes."]}}